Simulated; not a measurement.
{"step": "H2O* + O* → 2 OH*", "face": "RuAl(100)", "about": "Part of a network of reactions for the thermal atomic layer deposition of RuAl on itself. The slab was cut from the crystal at rev-vdW-DF2's lattice (a = 2.993 Å), and is 8.8 Å thick, with its lowest 57% of atoms held and Al outermost. In rev-vdW-DF2 it had the lowest surface energy of 8 endings of 5 low-index faces that aren't polar, each in its smallest cell, at chemical potentials midway between those of the film's equilibria with its two neighbouring solids. In rev-vdW-DF2's tests of this slab with Cl, CO and an adatom, a finer k-mesh than the energies' moved an energy of adsorption by up to 0.02 eV (0.9%), a wider cell (where the site was the same) by 0.02 eV (0.9%), and more held layers by 0.02 eV (1.2%), where the percentages are of those energies' mean size.", "method": "Plane-wave PAW DFT in our DFT code. rev-vdW-DF2 made the structures and vibrations, from starts that learned potentials proposed, and r²SCAN+rVV10, optB88-vdW and RPBE are single points on those structures. optB88-vdW is close kin to rev-vdW-DF2, so their agreement shows little, and RPBE has no dispersion, so it binds large fragments too weakly. A star marks what is adsorbed. Each fragment is alone in its cell on a clean face, where a film that grows is crowded and rough. Energies are electronic, with no zero-point energy unless they say so. The slab is Al48Ru36, with its lowest 48 atoms held, in a cell of 1.07 nm² by 25 Å, with a dipole correction. Its k-mesh is 2×2 shifted for structures and 3×3 for energies, which are extrapolated from a Gaussian smearing of 0.2 eV. Each energy had a search for lower electronic states. rev-vdW-DF2's also tested for a magnet, and the other methods have spin only where it found one. Wavenumbers are with the slab held still, so by the reduced mass the stretch of a bond to one of its atoms is too low, by up to about half where that atom is much the lighter. Reactants and products are each at their lowest found, and apart, from runs that aren't among those timed here. Atoms count as bonded within 1.22 times the sum of their covalent radii plus 0.1 Å, and hollows of different stacking aren't told apart.", "search": "The learned potential PET-MAD began 18 scans and 40 guesses with the bonds half made, and refined the lowest, which it also tried at 24 other places. Another learned potential climbed from 32 copies of the lowest tops. DFT tried 2 of the lowest paths, and a lower one may exist. Moves between sites and conformers are taken to be faster than the step. One calculator jumped between all these structures, which is the likely cause of any warning on its trajectory's energy.", "known_errors": ["Against 15 barriers of small molecules on Ru, Rh, Ir and NiAl, derived from measurements (three are those of functionals that match molecular beams, one of them RPBE), the mean absolute error was 0.41 eV (46% of the mean size) in rev-vdW-DF2, 0.50 (55%) in r²SCAN+rVV10, 0.35 (39%) in optB88-vdW and 0.16 (18%) in RPBE. On average rev-vdW-DF2 put the 7 from the gas 0.56 eV (77%) too low, the 5 splittings on the surface 0.29 eV (31%) too low and the 3 recombinations 0.28 eV (22%) too high. In rev-vdW-DF2, 29 differences between them of over 0.2 eV (0.87 on average) were 58% off, and 86% had the right sign. So rev-vdW-DF2 missed our pass mark (0.2 eV and 25%, with differences under 50% off and 85% right in sign). RPBE met it. Trends between faces are barely tested. No measured case had a halogen, a precursor or a large ligand, or was on Mo or a silicide.", "A random 162 steps were searched again on PET-MAD alone, about three times as hard and from another seed. In rev-vdW-DF2 its top was over 0.1 eV lower (about 14% of a typical barrier) in 24, and that much higher in 11. Only 10 of the lower ones were converged saddles that lead to the products, and those were at most 0.5 eV lower.", "As a test of the program alone, VASP made r²SCAN+rVV10 single points on the same structures for 1099 steps of smaller fragments without spin. Its barriers differed from our DFT code's by a mean 0.004 eV (0.6% of their mean size), and by at most 0.03."], "outcome": "On the lowest proposed path DFT found no saddle, and its start relaxed straight to the products. The top is no stationary point: DFT relaxed it with its reacting coordinates held where PET-MAD's path was highest, and with springs on any other bond within the adsorbate that was about to part.", "top_above_the_reactants_eV": {"rev-vdW-DF2": 0.0, "r²SCAN+rVV10": -0.03, "optB88-vdW": -0.01, "RPBE": 0.01, "range": "0.04 eV, of values near zero (0.03 eV without RPBE)"}, "reaction_energy_eV": {"rev-vdW-DF2": -1.03, "r²SCAN+rVV10": -1.04, "optB88-vdW": -1.05, "RPBE": -1.01, "range": "0.04 eV, 4% of their mean size (0.02 eV without RPBE)", "signs": "agree"}, "rates": {"about": "By transition-state theory, at kT/h over the highest in free energy of the top and the two sides, with no tunnelling, diffusion or count of equivalent paths. Where two fragments meet, a constant is per site, and is to be multiplied by both coverages. The adsorbate's atoms vibrate harmonically on a rigid slab, with imaginary modes and those under 50 cm⁻¹ raised to that, which understates the entropy of what is loosely bound.", "°C": [200, 300, 400], "forward": {"rev-vdW-DF2_zero_point_change_to_the_top_eV": -0.02, "rev-vdW-DF2_prefactor_over_the_top_at_300_°C_per_s": "8.2e+12", "log10_rate_constant_per_s": {"rev-vdW-DF2": [13.0, 13.1, 13.1], "r²SCAN+rVV10": [13.0, 13.1, 13.1], "optB88-vdW": [13.0, 13.1, 13.1], "RPBE": [12.9, 12.9, 13.0], "range": [0.1, 0.2, 0.1], "range_without_RPBE": [0.0, 0.0, 0.0]}}, "backward": {"rev-vdW-DF2_zero_point_change_to_the_top_eV": -0.01, "rev-vdW-DF2_prefactor_over_the_top_at_300_°C_per_s": "6.0e+13", "log10_rate_constant_per_s": {"rev-vdW-DF2": [2.8, 4.8, 6.2], "r²SCAN+rVV10": [2.7, 4.7, 6.2], "optB88-vdW": [2.6, 4.7, 6.1], "RPBE": [2.9, 4.9, 6.2], "range": [0.3, 0.2, 0.1], "range_without_RPBE": [0.2, 0.1, 0.1]}}}, "in_rev-vdW-DF2": {"apart": {"H2O*": "O to 1 Al", "O*": "O to 2 Al", "OH*": "O to 2 Al"}, "along_the_path": {"top": {"eV_against_the_top_on_the_structures_mesh": 0.0, "parting_O1–H2_Å": 0.97, "forming_H2–O4_Å": 3.78, "bonded": "O to 1 Al; O to 2 Al"}, "after": {"eV_against_the_top_on_the_structures_mesh": -1.2, "parting_O1–H2_Å": 1.87, "forming_H2–O4_Å": 1.0, "bonded": "O to 1 Al; O to 2 Al"}}, "at_the_top": {"bonds_to_the_slab_Å": {"O1–Al(s)": [2.04], "O4–Al(s)": [1.79, 1.79]}, "own_bonds_Å": {"O1–H2": 0.97, "O1–H3": 0.98}, "bader_charge_e": -1.7, "bader_charges_e": {"O1": -1.25, "H2": 0.58, "H3": 0.57, "O4": -1.61}, "work_function_eV": {"clean": 3.36, "with_it": 3.22}, "largest_move_of_a_slab_atom_Å": 0.22, "wavenumbers_cm-1": "281i 31 96 114 256 304 504 514 526 1524 3554 3718", "structure_Å": "O1 0.00 0.00 2.11; H2 0.61 -0.61 2.55; H3 0.20 0.90 2.42; O4 -2.80 -1.71 1.33; Al(s) 0.05 -0.09 0.08; Al(s) -3.96 -1.00 0.17; Al(s) -1.71 -2.52 0.16"}}, "run_times": ["a search for a fragment's poses with the learned potential PET-MAD (87 atoms): 107 s on 16 vCPUs (AMD EPYC).", "a search for a step's saddles with the learned potential PET-MAD (88 atoms): 1,564 s on 16 vCPUs (AMD EPYC).", "rev-vdW-DF2 search for a saddle and its ends in our DFT code, with the learned potential PET-MAD choosing the steps, 2 runs (88 atoms): 153 to 769 s each on 16 vCPUs (AMD EPYC).", "rev-vdW-DF2 relaxation of a slab in our DFT code (84 atoms): 28 s on 16 vCPUs (AMD EPYC).", "rev-vdW-DF2 single point on a slab in our DFT code, with a search for lower electronic states, 3 runs (84 to 88 atoms): 19 to 301 s each on 16 vCPUs (AMD EPYC).", "r²SCAN+rVV10 single point on a slab in our DFT code, with a search for lower electronic states, 2 runs (84 to 88 atoms): 89 to 195 s each on 16 vCPUs (AMD EPYC).", "optB88-vdW single point on a slab in our DFT code, with a search for lower electronic states, 2 runs (84 to 88 atoms): 42 to 44 s each on 16 vCPUs (AMD EPYC).", "RPBE single point on a slab in our DFT code, with a search for lower electronic states, 2 runs (84 to 88 atoms): 21 to 33 s each on 16 vCPUs (AMD EPYC).", "searches for saddles and their ends with a learned potential, and not DFT (88 atoms): 32 s on one shared H100.", "rev-vdW-DF2 force constants of an adsorbate by finite differences in our DFT code (88 atoms): 291 s on 16 vCPUs (AMD EPYC)."]}